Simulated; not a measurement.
{"material": "amorphous SiO₂/largely crystalline HfO₂ with an oxide layer of Mg", "family": "dipole layers between amorphous silica and largely crystalline hafnia", "design": {"dopant": "Mg", "codopant": null, "share": 50}, "added_cations_1e14_per_cm2": {"Mg": 7.26}, "method": "Learned potentials made this structure. NEP89 quenched the two films, and PET-MAD relaxed them, and then, with every mass set to 25 u, melted the middle of the stack at 5000 K, held it at 3200 K for 4.5 ps, cooled it to 1400 K in 9 ps and then to 100 K, and relaxed it. r²SCAN at 500 eV (PAW, Γ point, dipole correction) then relaxed it for up to 12 steps, towards 0.12 eV/Å. Atoms tagged 0 stayed where the potentials put them, and those tagged 2 moved as one body. A threshold shift is the vacuum step of a blank, which is the same stack with a layer of HfO₂, less this stack's.", "check_against_measurements": "This method missed its check: for six elements, differences between mean shifts were 0.32 V off, where 0.25 was allowed and predicting no change gives 0.44. That supports a large change's direction, and not its size. The other quantities are unchecked.", "limits": "There is no silicon channel, gate metal or fixed charge, and the layer was put at the interface by hand. The potentials have no explicit long-range electrostatics. PET-MAD's energies favour large dipoles more than r²SCAN's do, so it probably exaggerates differences between layers. The slab's free faces can set its gap.", "note": "This is one small glass. Its step scatters by about 0.8 V from glass to glass, so only the mean of many is a prediction. A state's shares are as the DFT code divides it among the atoms, and another division would give other shares.", "caution": "Some of these results are doubtful; see the notes after them.", "zero_of_the_shifts": "The blank only adds HfO₂ to HfO₂, which should shift nothing, yet its vacuum step lies 0.26 ± 0.05 V from that of the stack with no layer, for an unknown cause. So the zero of these shifts is unsure by about that much, and those from the blank were mostly more negative than the measured ones.", "threshold_shift_of_all_cells_V": {"mean": -0.404, "standard_error": 0.085, "cells": 128, "mean_from_the_stack_with_no_layer": -0.139}, "r2SCAN": {"vacuum_step_hafnia_less_silica_eV": -1.692, "slab_gap_eV": 3.947, "highest_filled_state_shares": {"O": 0.94, "Si": 0.0, "Hf": 0.05, "Mg": 0.0}, "lowest_empty_state_shares": {"O": 0.4, "Si": 0.0, "Hf": 0.6, "Mg": 0.0}, "threshold_shift_V": 0.1, "largest_force_left_eV_per_angstrom": 0.089, "dopants": {"Mg": {"effective_coordination_number": 4.07, "oxygen_bond_angstrom": 2.015, "share_of_its_oxygens_on_Si": 0.62, "share_of_its_oxygens_on_Hf": 0.59}}, "Si_O_Si_bridges": 35, "oxygens_on_one_Si": 26, "O_O_bonds": 0}, "structure_from_the_learned_potentials": {"cell_angstrom": [10.5, 10.5, 28.0], "elements": "O O O Si O Si O Si O O O Si Si O Si O Si O O Si O O O Si Si O O O Si Si O Si O Si O Si O Si O Si O O Si O Si O O O O Si O O O O O O O O O O Si O Si O Si O O O O O Si O O O O O Hf O Hf Hf Hf Hf O O O O Hf O O Hf O O Hf O O Hf O O Hf O O O Hf O O O O Hf O Hf Hf O O O Hf O Hf O Hf O Hf O O Hf O O O O O O O O O O Hf Hf O Hf O Hf O O Hf O Mg O Mg O Mg O O Mg O Mg Mg Mg O O O Mg", "tags": "0001011001011100000101101101110001101010100110110100101011000011010100011111211122112121222222122211211121212212221112121112222121121121221221121111111111111111", "positions_angstrom": [[5.747, 2.725, 7.692], [1.735, 3.892, 5.723], [0.318, 4.396, 7.869], [5.997, 3.292, 9.167], [6.294, 5.914, 7.552], [6.071, 2.132, 11.802], [1.891, 3.912, 10.059], [0.259, 4.372, 6.242], [9.318, 0.576, 5.461], [1.367, 4.345, 14.077], [5.131, 6.697, 5.456], [3.15, 7.923, 15.146], [0.891, 4.892, 9.326], [4.67, 2.838, 12.196], [8.843, 1.992, 6.121], [10.344, 5.91, 5.839], [7.461, 5.685, 8.654], [9.013, 8.357, 6.101], [1.593, 8.544, 7.825], [7.618, 4.521, 13.148], [6.5, 4.325, 5.501], [5.775, 8.935, 9.75], [2.329, 6.566, 14.837], [5.953, 2.95, 6.103], [1.573, 8.0, 9.397], [8.432, 5.418, 12.121], [3.918, 0.04, 8.688], [10.033, 5.106, 10.197], [1.974, 5.702, 13.429], [4.287, 8.961, 9.03], [9.634, 3.344, 5.632], [9.035, 6.769, 6.303], [1.346, 0.962, 8.494], [2.3, 10.411, 13.604], [6.327, 2.051, 10.19], [6.416, 5.857, 5.922], [0.395, 8.419, 10.458], [2.049, 9.017, 6.343], [6.208, 0.665, 12.512], [10.226, 0.905, 8.524], [7.171, 6.618, 9.948], [4.352, 7.884, 7.795], [3.193, 3.701, 6.451], [1.552, 6.392, 9.225], [2.824, 1.784, 15.968], [0.735, 9.336, 5.485], [3.067, 8.441, 9.982], [3.808, 3.127, 16.03], [9.304, 1.963, 7.69], [6.862, 8.065, 10.64], [8.743, 6.346, 7.876], [9.842, 10.011, 7.798], [6.276, 5.155, 13.809], [4.4, 3.028, 5.538], [3.289, 5.49, 12.508], [3.531, 5.275, 6.932], [5.016, 4.329, 9.808], [0.953, 10.408, 12.756], [7.236, 1.981, 5.786], [2.794, 10.474, 6.45], [9.833, 9.723, 6.198], [7.792, 6.409, 5.348], [9.079, 8.38, 15.94], [8.932, 9.54, 14.833], [3.943, 6.858, 6.558], [9.786, 0.929, 10.096], [7.516, 4.09, 8.971], [0.585, 6.439, 12.983], [2.828, 7.73, 5.745], [3.059, 2.506, 7.573], [2.815, 0.906, 7.803], [3.565, 10.082, 12.649], [2.333, 9.284, 14.807], [0.075, 4.848, 16.684], [1.952, 0.142, 18.712], [8.779, 0.752, 12.916], [0.396, 5.529, 22.222], [8.881, 6.86, 15.298], [0.048, 5.027, 18.644], [0.615, 1.76, 18.376], [2.147, 8.193, 21.117], [7.394, 5.529, 22.222], [0.026, 8.354, 16.677], [7.347, 3.163, 12.22], [7.396, 6.782, 20.638], [8.804, 5.832, 18.593], [9.145, 8.192, 21.12], [6.358, 6.774, 16.682], [7.393, 4.058, 20.834], [5.642, 2.942, 21.124], [0.394, 9.308, 20.834], [9.143, 4.381, 22.649], [7.396, 0.277, 22.228], [7.393, 1.531, 20.646], [7.636, 1.176, 16.629], [0.395, 0.276, 22.228], [5.649, 9.63, 22.649], [2.145, 4.379, 22.652], [9.781, 10.175, 11.633], [5.595, 7.729, 18.879], [7.398, 9.31, 20.831], [5.969, 7.809, 12.018], [6.19, 2.518, 16.782], [9.82, 0.297, 18.187], [5.64, 1.574, 22.6], [7.847, 8.834, 16.974], [2.143, 6.822, 22.59], [0.419, 9.121, 18.463], [5.645, 6.824, 22.592], [3.894, 5.529, 22.22], [7.659, 0.612, 14.609], [3.891, 4.056, 20.832], [9.143, 9.628, 22.652], [9.146, 1.572, 22.6], [3.977, 0.636, 18.725], [6.157, 2.203, 14.78], [5.316, 9.43, 13.086], [2.142, 1.569, 22.603], [10.248, 5.292, 14.877], [5.642, 4.384, 22.646], [6.807, 5.964, 18.488], [3.774, 7.933, 16.675], [6.107, 9.739, 14.926], [2.143, 2.939, 21.127], [0.394, 6.781, 20.637], [3.895, 6.782, 20.637], [2.147, 9.627, 22.647], [5.05, 2.393, 18.517], [9.147, 6.822, 22.594], [9.185, 8.518, 19.15], [2.237, 2.79, 19.068], [0.394, 1.529, 20.645], [4.44, 7.828, 14.141], [1.349, 1.987, 16.524], [9.143, 2.941, 21.126], [3.596, 6.782, 18.526], [3.892, 1.53, 20.645], [5.648, 8.193, 21.118], [9.733, 3.182, 18.899], [3.897, 0.276, 22.227], [3.899, 9.309, 20.833], [5.723, 10.184, 18.288], [5.854, 8.702, 16.889], [0.395, 4.056, 20.835], [4.998, 6.344, 12.957], [2.189, 5.416, 18.36], [7.283, 5.532, 15.568], [4.918, 5.206, 18.575], [7.954, 10.259, 18.445], [3.75, 0.692, 16.733], [8.57, 4.246, 14.465], [9.924, 6.684, 11.376], [2.79, 1.356, 14.351], [8.663, 3.912, 10.718], [3.558, 3.862, 18.147], [3.52, 4.092, 10.983], [6.978, 4.266, 17.07], [2.136, 8.082, 19.056], [8.246, 8.761, 11.13], [4.408, 2.832, 14.108]]}, "structure_after_r2SCAN": {"cell_angstrom": [10.5, 10.5, 28.0], "elements": "O O O Si O Si O Si O O O Si Si O Si O Si O O Si O O O Si Si O O O Si Si O Si O Si O Si O Si O Si O O Si O Si O O O O Si O O O O O O O O O O Si O Si O Si O O O O O Si O O O O O Hf O Hf Hf Hf Hf O O O O Hf O O Hf O O Hf O O Hf O O Hf O O O Hf O O O O Hf O Hf Hf O O O Hf O Hf O Hf O Hf O O Hf O O O O O O O O O O Hf Hf O Hf O Hf O O Hf O Mg O Mg O Mg O O Mg O Mg Mg Mg O O O Mg", "tags": "0001011001011100000101101101110001101010100110110100101011000011010100011111211122112121222222122211211121212212221112121112222121121121221221121111111111111111", "positions_angstrom": [[5.747, 2.725, 7.692], [1.735, 3.892, 5.723], [0.318, 4.396, 7.869], [6.005, 3.286, 9.151], [6.294, 5.914, 7.552], [5.925, 1.982, 11.618], [1.747, 3.829, 10.061], [0.259, 4.372, 6.242], [9.318, 0.576, 5.461], [1.11, 4.183, 13.74], [5.131, 6.697, 5.456], [2.91, 7.816, 14.836], [0.847, 4.894, 9.321], [4.498, 2.621, 11.984], [8.843, 1.992, 6.121], [10.344, 5.91, 5.839], [7.461, 5.685, 8.654], [9.013, 8.357, 6.101], [1.593, 8.544, 7.825], [7.425, 4.283, 13.034], [6.5, 4.325, 5.501], [5.734, 8.928, 9.746], [2.196, 6.393, 14.63], [5.953, 2.95, 6.103], [1.556, 7.957, 9.37], [8.554, 5.142, 12.26], [3.918, 0.04, 8.688], [9.956, 5.153, 10.125], [1.816, 5.548, 13.24], [4.25, 8.957, 9.018], [9.634, 3.344, 5.632], [9.035, 6.769, 6.303], [1.346, 0.962, 8.494], [2.142, 10.357, 13.331], [6.219, 1.916, 10.025], [6.416, 5.857, 5.922], [0.329, 8.35, 10.345], [2.049, 9.017, 6.343], [6.156, 0.526, 12.334], [10.226, 0.905, 8.524], [7.204, 6.59, 9.967], [4.352, 7.884, 7.795], [3.193, 3.701, 6.451], [1.606, 6.341, 9.203], [2.475, 1.768, 15.606], [0.735, 9.336, 5.485], [3.045, 8.411, 9.969], [3.429, 3.113, 15.728], [9.304, 1.963, 7.69], [6.809, 8.033, 10.607], [8.743, 6.346, 7.876], [9.842, 10.011, 7.798], [6.081, 4.997, 13.57], [4.4, 3.028, 5.538], [3.177, 5.292, 12.388], [3.531, 5.275, 6.932], [5.025, 4.315, 9.817], [0.765, 10.378, 12.555], [7.236, 1.981, 5.786], [2.794, 10.474, 6.45], [9.833, 9.723, 6.198], [7.792, 6.409, 5.348], [8.746, 8.246, 15.399], [8.549, 9.334, 14.198], [3.943, 6.858, 6.558], [9.717, 0.984, 10.074], [7.516, 4.09, 8.971], [0.488, 6.388, 12.783], [2.828, 7.73, 5.745], [3.059, 2.506, 7.573], [2.815, 0.906, 7.803], [3.401, 10.039, 12.372], [2.118, 9.183, 14.486], [-0.246, 4.843, 16.2], [1.593, -0.075, 18.255], [8.674, 1.023, 12.844], [0.006, 5.318, 21.785], [8.563, 6.701, 14.846], [-0.303, 4.848, 18.148], [0.255, 1.556, 17.936], [1.757, 7.982, 20.68], [7.005, 5.319, 21.785], [-0.315, 8.311, 16.151], [7.158, 3.066, 11.976], [7.007, 6.571, 20.202], [8.462, 5.668, 18.14], [8.755, 7.982, 20.683], [6.085, 6.62, 16.349], [7.004, 3.847, 20.398], [5.253, 2.731, 20.687], [0.005, 9.097, 20.398], [8.754, 4.171, 22.212], [7.007, 0.066, 21.791], [7.003, 1.32, 20.21], [7.4, 1.068, 16.334], [0.006, 0.066, 21.792], [5.26, 9.419, 22.213], [1.756, 4.169, 22.215], [9.536, 10.27, 11.653], [5.245, 7.591, 18.504], [7.008, 9.1, 20.394], [5.909, 7.689, 11.935], [5.893, 2.33, 16.548], [9.462, 0.102, 17.81], [5.25, 1.363, 22.164], [7.554, 8.743, 16.449], [1.754, 6.611, 22.153], [0.042, 8.915, 18.006], [5.255, 6.614, 22.155], [3.504, 5.318, 21.783], [7.396, 0.579, 14.361], [3.502, 3.845, 20.395], [8.753, 9.418, 22.216], [8.757, 1.361, 22.164], [3.598, 0.453, 18.322], [5.849, 2.107, 14.541], [5.116, 9.337, 12.859], [1.753, 1.359, 22.166], [9.892, 5.112, 14.339], [5.253, 4.173, 22.209], [6.462, 5.804, 18.169], [3.495, 7.87, 16.364], [5.767, 9.715, 14.69], [1.753, 2.728, 20.69], [0.005, 6.57, 20.2], [3.506, 6.571, 20.2], [1.758, 9.416, 22.211], [4.732, 2.246, 18.257], [8.758, 6.612, 22.157], [8.799, 8.308, 18.697], [1.902, 2.55, 18.63], [0.005, 1.318, 20.208], [4.222, 7.738, 13.866], [0.961, 1.847, 16.083], [8.753, 2.731, 20.689], [3.232, 6.6, 18.107], [3.502, 1.32, 20.208], [5.258, 7.982, 20.681], [9.4, 3.004, 18.404], [3.508, 0.066, 21.791], [3.51, 9.098, 20.397], [5.4, 10.064, 17.858], [5.558, 8.544, 16.512], [0.005, 3.846, 20.398], [4.852, 6.228, 12.755], [1.843, 5.223, 17.974], [7.085, 5.328, 15.378], [4.563, 5.064, 18.199], [7.622, 10.031, 18.079], [3.42, 0.691, 16.372], [8.239, 3.897, 14.402], [9.854, 6.773, 11.217], [2.555, 1.324, 14.011], [8.776, 3.768, 10.686], [3.234, 3.696, 17.818], [3.438, 3.946, 10.846], [6.623, 4.078, 16.84], [1.735, 7.864, 18.622], [8.166, 8.761, 11.094], [4.157, 2.846, 13.86]]}, "notes_on_the_results": {"known_limit": "The melt's height was fixed by an assumed volume for each oxide, mostly near its crystal's, so the added thickness largely repeats that input, and says little about which volumes suit a glass. Also, the blank's own HfO₂ opens about two Si–O–Si bridges a cell, and leaves about four more oxygens on one Si, so a gain in bridges against the blank needn't mean that a layer makes any. "}, "run_times": ["melt and quench of 2 cells with the learned potential PET-MAD, 64 runs (160 atoms): 1,959 to 4,689 s each on 4 vCPUs (AMD EPYC, Intel Xeon).", "r²SCAN relaxation, 128 runs (160 atoms): 95 to 532 s each on 16 vCPUs (AMD EPYC, Intel Xeon).", "HSE06 single point, 4 runs (160 atoms): 400 to 609 s each on 16 vCPUs (AMD EPYC, Intel Xeon)."]}